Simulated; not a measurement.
{"formula": "LaSmNBr3", "space_group": "C2/m", "property": "orbital make-up of the electronic states", "method": {"name": "r²SCAN+rVV10, with Löwdin's projections of the states", "program": "our DFT code", "known_error": "In our tests on 61 crystals, our DFT code and VASP agreed within 0.05 eV on a centre and 1 point on a share nine times in ten, but another choice of orbitals often changes a share by 10 to 60% of itself, and typically moves a centre by 0.1 eV, or by 0.3 for an early metal's d and 0.7 for a metal's p."}, "notes": ["Our DFT code projects the states on free atoms' orbitals, made orthogonal by Löwdin's method, and our own script averages over energy, so counts and shares are approximate.", "A shell's centre is the mean energy of the middle 80% of its filled states, over all its element's atoms, and its marks are the means around their 10% and 90% points. Its count includes its share of the bonds, so a formally empty shell has one too.", "What a shell has below the lowest energy that is counted, as in the 2s bands of N, O and F, is left out, so its count can be short.", "Energies are from the valence-band top, and states are counted down to −12 eV. A shell may have gaps between its marks, so its centre is a mean and needn't be a level. Weight in a distant band can pull a mark far out, and the centre too.", "The shares of the highest filled and the lowest empty state are means over any states that are degenerate with them. Those within 0.3 eV can differ, since a flatter band nearby can outweigh that state.", "The rest of the states lies in shells that aren't named, such as most elements' outer s, or in no orbital, as between the atoms. Most metals' empty p shells aren't projected on, so their neighbours' counts and shares take in part of that weight.", "The d shells of La and Sm are wide enough to take in part of the neighbours' states, so their weight in the filled states can be too high.", "The f shell of La is empty in the free atom, so its count is mixed in from other states, and its weight in the filled states depends much on the projection.", "These states are calculated without spin–orbit coupling, which would split Br 4p.", "The remaining notes are on the crystal's structure and ground state.", "Sm is calculated as trivalent, with its 4f electrons held in the core, so their moment and levels are left out. Its PAW file is pslibrary's, regenerated with an added f projector that was set by agreement with VASP.", "Sm's empty 4f level may really lie below the conduction band, and narrow the gap.", "The gap in r²SCAN+rVV10 is usually too narrow, unless a real 4f level lies inside it."], "caution": "The crystal's structure or ground state is in some doubt; see the notes after the results.", "values": {"filled_shells": {"La 5d": {"electrons_per_atom": 1.5, "centre_eV": -2.28, "lower_mark_eV": -6.4, "upper_mark_eV": -0.7}, "La 4f": {"electrons_per_atom": 0.2, "centre_eV": -1.27, "lower_mark_eV": -3.8, "upper_mark_eV": -0.4}, "Sm 5d": {"electrons_per_atom": 1.7, "centre_eV": -2.27, "lower_mark_eV": -6.6, "upper_mark_eV": -0.7}, "N 2p": {"electrons_per_atom": 4.0, "centre_eV": -0.96, "lower_mark_eV": -2.1, "upper_mark_eV": -0.4}, "Br 4p": {"electrons_per_atom": 5.3, "centre_eV": -2.62, "lower_mark_eV": -3.8, "upper_mark_eV": -1.5}}, "shares_within_0.3_eV_of_the_valence_band_top_percent": {"N 2p": 73, "Br 4p": 7, "Sm 5d": 7, "La 5d": 6, "La 4f": 4, "the rest": 4}, "shares_within_0.3_eV_of_the_conduction_band_bottom_percent": {"Sm 5d": 53, "La 5d": 15, "Br 4p": 15, "N 2p": 3, "La 4f": 2, "the rest": 13}, "shares_of_the_highest_filled_state_percent": {"N 2p": 76, "Sm 5d": 7, "Br 4p": 6, "La 4f": 4, "La 5d": 3, "the rest": 4}, "shares_of_the_lowest_empty_state_percent": {"Sm 5d": 52, "La 5d": 16, "Br 4p": 16, "La 4f": 1, "N 2p": 1, "the rest": 13}}, "structure": {"cell": {"a": 16.784, "b": 4.053, "c": 11.175, "beta": 118.98}, "sites": [["La", "4i", 0.1333, 0, 0.2882], ["Sm", "4i", 0.4149, 0, 0.0452], ["N", "4i", 0.4288, 0, 0.8492], ["Br", "4i", 0.0576, 0, 0.7459], ["Br", "4i", 0.2266, 0, 0.1131], ["Br", "4i", 0.3429, 0, 0.4833]], "relaxed_in": "r²SCAN+rVV10", "starting_structure": "a calculated one from the Open Quantum Materials Database"}, "ground_state": {"method": "r²SCAN+rVV10", "program": "our DFT code", "energy_above_hull_meV_per_atom": 29, "magnetic_order_without_4f_moments": "none"}, "notes_on_the_results": {"notes": ["The remaining notes are on the crystal's structure and ground state.", "The crystal's strongest bonds, judged by their lengths, formed layers before its relaxation, and now form a three-dimensional network."]}, "run_times": {"this_property": ["Our DFT code, r²SCAN+rVV10 single point with density of states (12 atoms, 7×7×7 k-mesh, 15×15×15 k-mesh for the density of states): 3.5 min on 16 vCPUs (Intel Xeon)."]}}